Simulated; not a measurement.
{"formula": "Ni3Sb(PO4)4", "space_group": "Pm", "property": "band gap", "method": {"name": "HSE06, without phonons or spin–orbit coupling", "program": "dft", "known_error": "In our tests on 44 magnetic insulators of 3d metals, HSE06 missed the measured gap, mostly an edge of absorption, by 0.7 eV on average, and was usually too wide."}, "notes": ["HSE06 can hold up moments and open a false gap in a compound that is really a metal, as many with one d electron or a mixed valence are.", "HSE06 with spin–orbit coupling isn't set up here for magnets.", "Spin–orbit coupling, which is left out, may change this gap.", "Coordinates of k are in the reciprocal axes of the conventional cell.", "The remaining notes are on the crystal's structure and ground state.", "r²SCAN+U can choose the wrong magnetic order, or give one to a crystal that really has none."], "caution": "The crystal's structure or ground state is in some doubt; see the notes after the results.", "values": {"band_gap_eV": 0.27, "gap_type": "direct", "valence_top_at": "zone-boundary point k = (0, 0, 0.5)", "conduction_bottom_at": "zone-boundary point k = (0, 0, 0.5)", "least_direct_gap_eV": 0.27, "band_gap_with_spin_orbit_eV": null, "sizes_of_the_largest_moments_within_atomic_spheres_μB": {"Ni": 1.72, "O": 0.18}}, "structure": {"cell": {"a": 4.767, "b": 5.727, "c": 9.745, "beta": 89.77}, "sites": [["Ni", "1a", 0, 0, 0], ["Ni", "1a", 0.3675, 0, 0.5079], ["Ni", "1b", 0.5054, 0.5, 0.9661], ["Sb", "1b", 0.8776, 0.5, 0.4506], ["P", "1a", 0.56, 0, 0.8245], ["P", "1a", 0.834, 0, 0.3103], ["P", "1b", 0.0584, 0.5, 0.1368], ["P", "1b", 0.3034, 0.5, 0.6464], ["O", "1a", 0.1396, 0, 0.3421], ["O", "1a", 0.2417, 0, 0.8429], ["O", "1a", 0.6057, 0, 0.6691], ["O", "1a", 0.7547, 0, 0.1634], ["O", "1b", 0.1372, 0.5, 0.2979], ["O", "1b", 0.2641, 0.5, 0.7954], ["O", "1b", 0.6167, 0.5, 0.6054], ["O", "1b", 0.7453, 0.5, 0.133], ["O", "2c", 0.1455, 0.2966, 0.5658], ["O", "2c", 0.2085, 0.29, 0.0701], ["O", "2c", 0.6792, 0.211, 0.3915], ["O", "2c", 0.7092, 0.21, 0.8948]], "relaxed_in": "r²SCAN+U (U = 2.4 eV on Ni)", "starting_structure": "a calculated one from the Alexandria database"}, "ground_state": {"method": "r²SCAN+U", "program": "dft", "energy_above_hull_meV_per_atom": 101, "band_gap_eV": 0.0, "band_gap_with_spin_orbit_eV": 0.0, "magnetic_order": "ferromagnetic", "kind_of_order_is_decided_in_this_method": false}, "notes_on_the_results": {"notes": ["Both edges belong to the majority spin.", "The remaining notes are on the crystal's structure and ground state.", "The magnetic order is undecided, since the lowest states are too close to rank with confidence.", "The crystal comes out as a metal with its U, which suits insulators: a U favours moments, and an order of charges or orbitals that would open a gap can be missed."]}, "run_times": {"this_property": ["HSE06 single point with band energies, 2 runs (24 atoms, 64 k-points, spin-polarised): 3.0 min (bands at 3 k-points) and 3.3 min (bands at 5 k-points) on 16 vCPUs (AMD EPYC).", "HSE06 single point with band energies (24 atoms, 64 k-points, bands at 3 k-points, spin-polarised): 2.2 min on 32 vCPUs (AMD EPYC).", "PBEsol+U single point, 2 runs (24 atoms, 12 k-points, spin-polarised): 16 to 18 s each on 4 vCPUs (AMD EPYC).", "PBEsol+U search for the lowest filling of the orbitals (24 atoms, 12 k-points, spin-polarised, light settings): 1.7 min on 4 vCPUs (AMD EPYC).", "Together these used 3.0 vCPU-hours."]}}